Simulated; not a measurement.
{"formula": "KErIn2Br6", "space_group": "R3", "property": "relaxed structure and formation energy", "method": {"name": "r²SCAN+rVV10", "program": "our DFT code"}, "notes": ["A learned potential took the relaxation's first steps, and DFT finished it. No distortion of lower symmetry was looked for, except any that an order of spins or orbitals brings, so the crystal may be unstable against one.", "The hull is built from a list of measured and predicted phases of these elements, in the same method. Most of those were relaxed by a learned potential and then loosely by DFT, which in a few left the potential's cell as it was.", "A label such as In1 counts that element's sites, in the structure's order.", "Our list of phases has no other structure of this formula, so none was compared.", "Er is calculated as trivalent, with its 4f electrons held in the core, so their moment and levels are left out. Its PAW file is pslibrary's, regenerated with an added f projector that was set by agreement with VASP.", "Holding 4f in the core leaves false steps in formation energy from one lanthanide to the next. The energy above the hull mostly cancels these steps. A frozen 4f shell overstates the lanthanides' contraction. In our r²SCAN tests against measured cells, insulators' volumes were typically 2% too large with Pr or Nd and 1 to 2% too small with Dy to Tm, against 0.5% too large with Y, La or Lu.", "The gap in r²SCAN+rVV10 is usually too narrow, but the 4f levels that are left out, above all Pr's and Tb's, can really lie inside a wide gap, and make the real one narrower still."], "caution": "Some of these results are doubtful; see the notes after them.", "values": {"formation_energy_eV_per_atom": -1.518, "energy_above_hull_meV_per_atom": 43, "band_gap_eV": 3.53, "gap_is_direct": false, "least_direct_gap_eV": 3.62, "density_g_per_cm3": 4.31, "volume_Å3_per_atom": 35.3, "magnetic_order_without_4f_moments": "none", "dimensions_of_bonding": 3, "is_polar": true, "nearest_neighbours_Å": {"Er–Br": 2.74, "K–Br": 3.13, "In–Br": 3.23}, "neighbours": {"K": "6 Br (3 at 3.13 and 3 at 3.24 Å) [KBr₆ octahedron, angles 78 to 109°]", "Er": "6 Br (3 at 2.74 and 3 at 2.78 Å) [ErBr₆ octahedron, angles 85 to 95°]", "In1": "6 Br (3 at 3.23 and 3 at 3.34 Å)", "In2": "6 Br (3 at 3.26 and 3 at 3.44 Å)", "Br1": "1 Er at 2.74 Å, 1 K at 3.24 Å and 2 In at 3.34 and 3.44 Å", "Br2": "1 Er at 2.78 Å, 1 K at 3.13 Å and 2 In at 3.23 and 3.26 Å"}, "lowest_mixture_of_other_formulas": [{"formula": "InBr", "space_group": "Cmcm", "share_of_atoms": 0.4, "formation_energy_eV_per_atom": -0.741, "structure_is_from": "the Materials Project"}, {"formula": "K2ErBr5", "space_group": "Pnma", "share_of_atoms": 0.4, "formation_energy_eV_per_atom": -2.099, "structure_is_by_analogy": true}, {"formula": "ErBr3", "space_group": "C2/m", "share_of_atoms": 0.2, "formation_energy_eV_per_atom": -2.126, "structure_is_by_analogy": true}], "energy_above_that_mixture_meV_per_atom": 43}, "structure": {"cell": {"a": 8.149, "c": 18.417}, "sites": [["K", "3a", 0, 0, 0], ["Er", "3a", 0, 0, 0.4858], ["In", "3a", 0, 0, 0.2608], ["In", "3a", 0, 0, 0.7756], ["Br", "9b", 0.0207, 0.4144, 0.23], ["Br", "9b", 0.0758, 0.682, 0.0575]], "relaxed_in": "r²SCAN+rVV10", "before_relaxation": {"source": "a calculated one from the Alexandria database", "space_group": "R3", "cell": {"a": 8.103, "c": 20.73}, "sites": [["K", "3a", 0, 0, 0], ["Er", "3a", 0, 0, 0.4924], ["In", "3a", 0, 0, 0.2904], ["In", "3a", 0, 0, 0.7964], ["Br", "9b", 0.0225, 0.4051, 0.2309], ["Br", "9b", 0.0728, 0.688, 0.0743]]}}, "notes_on_the_results": {"notes": ["The crystal's relaxation moved far from the starting structure.", "Through its 6 Br, Er shares a face with 1 In, edges with 3 In, and corners with 3 In. Through its 6 Br, In1 shares a face with 1 Er, and corners with 3 Er and 6 In (In–Br–In 108 to 126°). Through its 6 Br, In2 shares edges with 3 Er, and corners with 6 In (In–Br–In 108 to 126°). That count leaves out K.", "The formation energy is relative to bcc K, hcp Er (taken without spin, though weak 5d moments would lower that metal by about 20 meV per atom in r²SCAN with 4f frozen), fcc In and solid Br₂.", "No moments survive from a start with parallel spins.", "The band gap is indirect, from the zone-boundary point k = (0, 0, 1.5) to a point near k = (0.5, −0.37, 0.94). The least direct gap lies at the zone-boundary point k = (0, 0, 1.5). Here k is in the reciprocal axes of the conventional cell."], "on_the_method": {"known_error": "On compounds with a large volume per atom in our tests, it missed measured formation enthalpies by 0.06 eV per atom and volumes by 1.7% on average. Its competing phases and elements may have used any of our builds. Put on one zero, their energies agreed within 0.13 meV per atom in nine of ten, but about one magnetic run in fifty ended in another state."}}, "run_times": {"relaxation_and_ground_state": ["The learned potential PET-OMat, first guess at the structure, which DFT may not use (10 atoms): 6 s on 4 vCPUs (AMD EPYC).", "Our DFT code, r²SCAN+rVV10 single point (10 atoms, 3×3×3 k-mesh, spin-polarised): 7 s on 4 vCPUs (AMD EPYC).", "Our DFT code, r²SCAN+rVV10 relaxation, 2 runs (10 atoms, 3×3×3 k-mesh): 6 s (2 steps) and 18 s (8 steps) on 4 vCPUs (AMD EPYC).", "Our DFT code, r²SCAN+rVV10 relaxation (10 atoms, 5×5×5 k-mesh, 2 steps): 12 s on 16 vCPUs (Intel Xeon).", "Our DFT code, r²SCAN+rVV10 single point with band energies (10 atoms, 3×3×3 k-mesh, bands at 48 k-points): 6 s on 16 vCPUs (Intel Xeon).", "Our DFT code, r²SCAN+rVV10 single point with band energies, 2 runs (10 atoms, 3×3×3 k-mesh): 7 s (bands at 15 k-points) and 26 s (bands at 25 k-points) on 4 vCPUs.", "Together these used 9.5 vCPU-minutes."]}}